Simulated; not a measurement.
{"formula": "CuInSnS4", "space_group": "Imma", "property": "band gap", "method": {"name": "HSE06, without phonons or spin–orbit coupling, but for the values that name the coupling", "program": "dft", "known_error": "In our tests on 80 compounds of Cu or Ag, HSE06 missed the measured gap by 0.35 eV on average, and was usually too narrow."}, "notes": ["HSE06's band edges were sought on its k-mesh, at points where the ground state's bands lie at or near their edges, and where its own levels pointed to a narrower gap. So a place that symmetry doesn't fix is usually taken from those bands, and is only rough.", "The change that spin–orbit coupling makes to the gap is from HSE06 made self-consistent with it.", "Coordinates of k are in the reciprocal axes of the conventional cell."], "values": {"band_gap_eV": 1.31, "gap_type": "indirect", "valence_top_at": "near k = (0.5, 0, 0)", "conduction_bottom_at": "Γ", "least_direct_gap_eV": 1.5, "least_direct_gap_at": "Γ", "band_gap_with_spin_orbit_eV": 1.31, "least_direct_gap_with_spin_orbit_eV": 1.49}, "measured": ["Measured on InCuSnS4 (alloy, Fd-3m): band gap 1.58 eV (80 K, photoluminescence).", "Measured on InCuSnS4 (I-4): band gap 1.4 eV (nanostructure, UV-vis absorption).", "Measured on InCuSnS4 (alloy, Fd-3m): band gap 1.52 eV (UV-vis-NIR spectroscopy)."], "structure": {"cell": {"a": 7.462, "b": 7.426, "c": 10.51}, "sites": [["Cu", "4e", 0, 0.25, 0.6164], ["In", "4a", 0, 0, 0], ["Sn", "4c", 0.25, 0.25, 0.25], ["S", "8h", 0, 0.0054, 0.2512], ["S", "8i", 0.2446, 0.25, 0.0065]], "relaxed_in": "r²SCAN", "starting_structure": "a calculated one from the Materials Project"}, "ground_state": {"method": "r²SCAN", "program": "dft", "energy_above_hull_meV_per_atom": 0, "band_gap_eV": 0.7, "band_gap_with_spin_orbit_eV": 0.69, "magnetic_order": "none"}, "run_times": {"this_property": ["HSE06 single point with band energies (14 atoms, 4×4×4 k-mesh, bands at 2 k-points): 46 s on 16 vCPUs (AMD EPYC).", "HSE06 single point (14 atoms, 16 k-points): 18 s on 16 vCPUs (AMD EPYC).", "HSE06+SOC single point (14 atoms, 16 k-points): 60 s on 16 vCPUs (AMD EPYC).", "Together these used 33 vCPU-minutes."]}}